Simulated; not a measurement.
{"formula": "Na2BiS3", "space_group": "P-1", "property": "orbital make-up of the electronic states", "method": {"name": "r²SCAN, with Löwdin's projections of the states", "program": "our DFT code", "known_error": "In our tests on 61 crystals, our DFT code and VASP agreed within 0.05 eV on a centre and 1 point on a share nine times in ten, but another choice of orbitals often changes a share by 10 to 60% of itself, and typically moves a centre by 0.1 eV, or by 0.3 for an early metal's d and 0.7 for a metal's p."}, "notes": ["Our DFT code projects the states on free atoms' orbitals, made orthogonal by Löwdin's method, and our own script averages over energy, so counts and shares are approximate.", "A shell's centre is the mean energy of the middle 80% of its filled states, over all its element's atoms, and its marks are the means around their 10% and 90% points. Its count includes its share of the bonds, so a formally empty shell has one too.", "Energies are from the valence-band top, and states are counted down to −17 eV. A shell may have gaps between its marks, so its centre is a mean and needn't be a level. Weight in a distant band can pull a mark far out, and the centre too.", "The shares of the highest filled and the lowest empty state are means over any states that are degenerate with them. Those within 0.3 eV can differ, since a flatter band nearby can outweigh that state.", "The rest of the states lies in shells that aren't named, such as most elements' outer s, or in no orbital, as between the atoms. Most metals' empty p shells aren't projected on, so their neighbours' counts and shares take in part of that weight.", "These states are calculated without spin–orbit coupling, which would split Bi 6p.", "The remaining notes are on the crystal's structure and ground state.", "Without spin–orbit coupling, the gap in r²SCAN of a compound of Pb, Bi or Po can be far wider than the real one, as it is in PbTe and Bi₂Te₃.", "With spin–orbit coupling a gap in r²SCAN is usually too narrow, so it needn't be nearer the real one than the gap without."], "structure": {"cell": {"a": 5.825, "b": 6.735, "c": 8.152, "alpha": 105.58, "beta": 97.51, "gamma": 105}, "sites": [["Na", "2i", 0.1127, 0.3055, 0.0831], ["Na", "2i", 0.1356, 0.3111, 0.5909], ["Bi", "2i", 0.4917, 0.9863, 0.2586], ["S", "2i", 0.0658, 0.9763, 0.7491], ["S", "2i", 0.3781, 0.7025, 0.4186], ["S", "2i", 0.4, 0.5927, 0.9541]], "relaxed_in": "r²SCAN", "starting_structure": "a calculated one from the Alexandria database"}, "values": {"filled_shells": {"Bi 6s": {"electrons_per_atom": 1.9, "centre_eV": -10.15, "lower_mark_eV": -13.5, "upper_mark_eV": -4.5}, "Bi 6p": {"electrons_per_atom": 2.3, "centre_eV": null, "lower_mark_eV": null, "upper_mark_eV": -1.4}, "S 3p": {"electrons_per_atom": 4.8, "centre_eV": -1.95, "lower_mark_eV": -4.5, "upper_mark_eV": -0.5}}, "shares_within_0.3_eV_of_the_valence_band_top_percent": {"S 3p": 89, "Bi 6s": 5, "Bi 6p": 4, "the rest": 3}, "shares_within_0.3_eV_of_the_conduction_band_bottom_percent": {"S 3p": 47, "Bi 6p": 34, "Bi 6s": 4, "the rest": 15}, "shares_of_the_highest_filled_state_percent": {"S 3p": 88, "Bi 6s": 7, "Bi 6p": 3, "the rest": 2}, "shares_of_the_lowest_empty_state_percent": {"S 3p": 47, "Bi 6p": 37, "Bi 6s": 4, "the rest": 12}}, "ground_state": {"method": "r²SCAN", "program": "our DFT code", "energy_above_hull_meV_per_atom": 63, "magnetic_order": "none"}, "notes_on_the_results": {"notes": ["Part of Bi 6p lies far down, among the s bands, which pull its lower mark down to −11.0 eV, and can pull its centre too, which comes out at −3.75 eV, so neither is given as a value."]}, "run_times": {"this_property": ["Our DFT code, r²SCAN single point with density of states (12 atoms, 80 k-points, 720-point k-mesh for the density of states): 21 s on 16 vCPUs (AMD EPYC)."]}}